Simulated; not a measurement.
{"formula": "ErB2C2", "space_group": "P4/mbm", "property": "Seebeck coefficient against doping and temperature", "of": {"carriers": "holes"}, "method": {"name": "Boltzmann equation at a constant relaxation time, on r²SCAN's bands with spin–orbit coupling", "program": "VASP 6.6.1 and BoltzTraP2 26.3.1", "known_error": "In our tests on six undoped semimetals at 300 K, it had the wrong sign in four, and missed the measured coefficients by 9 to 177 μV/K. In later tests with our DFT code on ScAs and WSi₂, whose bands overlap by over 1 eV, it had the right signs, and missed their small coefficients by up to 7 μV/K. Our only test on a doped crystal whose bands overlap by over 0.1 eV in r²SCAN was Cu₃SbSe₄, which is really a semiconductor, and there it missed measured coefficients by up to 340 μV/K."}, "notes": ["The bands are VASP's, with its own PAW files, since our DFT code can't give spin–orbit coupling with the PAW files that we made to hold 4f in the core. So their gap without the coupling can differ from the ground state's.", "Each mass is that of one parabolic band with as many holes and the same conductivity or Seebeck coefficient. Those are of the holes alone, and count the undoped crystal's own among them. The Seebeck mass is null where no such band was found.", "The values without an axis are for grains of all orientations side by side.", "While one sign of carrier conducts, the coefficient depends on how the relaxation time changes with energy, and not on its length. The second set of values has scattering in proportion to the density of states, which in doped crystals missed measurements by more, nearly always falling short, and sometimes had the wrong sign. Among undoped semimetals it had the measured sign in CoSi, NbP, NbAs, TaAs and ScAs, but on r²SCAN's bands not in Fe₂VAl.", "Doping only moves the Fermi level in the static crystal's bands, which is crude at 10²¹ per cm³. Phonon drag and polarons are left out, and whether the crystal can be so doped or so heated isn't calculated.", "The remaining notes are on the crystal's structure and ground state.", "Er is calculated as trivalent, with its 4f electrons held in the core, so their moment and levels are left out. Its PAW file is pslibrary's, regenerated with an added f projector that was set by agreement with VASP."], "caution": "Some of these results are doubtful; see the notes after them.", "structure": {"cell": {"a": 5.317, "c": 3.503}, "sites": [["Er", "2a", 0, 0, 0], ["B", "4h", 0.136, 0.636, 0.5], ["C", "4h", 0.3375, 0.8375, 0.5]], "relaxed_in": "r²SCAN", "starting_structure": "a measured one from the Crystallography Open Database"}, "values": {"net_doping_per_cm3": [1e+18, 1e+19, 1e+20, 1e+21], "seebeck_coefficient_microvolt_per_K": {"300 K": [-6, -6, -6, -7], "600 K": [-10, -10, -10, -11], "900 K": [-13, -13, -13, -14]}, "seebeck_coefficient_with_scattering_by_density_of_states_microvolt_per_K": {"300 K": [-6, -6, -5, -1], "600 K": [-4, -4, -4, 1], "900 K": [-2, -2, -2, 2]}, "seebeck_coefficient_by_axis_microvolt_per_K": {"a": {"300 K": [-2, -2, -2, -2], "600 K": [-3, -3, -3, -4], "900 K": [-5, -5, -5, -6]}, "c": {"300 K": [-14, -14, -14, -18], "600 K": [-24, -24, -25, -27], "900 K": [-30, -30, -30, -31]}}, "conductivity_over_relaxation_time_1e18_per_ohm_m_s": {"300 K": [580, 570, 570, 550], "600 K": [570, 570, 570, 550], "900 K": [570, 570, 570, 550]}, "conductivity_over_relaxation_time_by_axis_1e18_per_ohm_m_s": {"a": {"300 K": [580, 580, 580, 570], "600 K": [580, 580, 570, 570], "900 K": [570, 570, 570, 570]}, "c": {"300 K": [570, 570, 570, 500], "600 K": [560, 560, 560, 500], "900 K": [560, 560, 550, 510]}}, "undoped_seebeck_coefficient_microvolt_per_K": {"300 K": -6, "600 K": -10, "900 K": -13}, "undoped_seebeck_coefficient_with_scattering_by_density_of_states_microvolt_per_K": {"300 K": -6, "600 K": -4, "900 K": -2}, "undoped_seebeck_coefficient_by_axis_microvolt_per_K": {"a": {"300 K": -2, "600 K": -3, "900 K": -5}, "c": {"300 K": -14, "600 K": -24, "900 K": -30}}, "undoped_conductivity_over_relaxation_time_1e18_per_ohm_m_s": {"300 K": 580, "600 K": 570, "900 K": 570}, "undoped_conductivity_over_relaxation_time_by_axis_1e18_per_ohm_m_s": {"a": {"300 K": 580, "600 K": 580, "900 K": 570}, "c": {"300 K": 570, "600 K": 560, "900 K": 560}}, "undoped_carriers_of_each_sign_per_cm3": {"300 K": 3.5e+21, "600 K": 3.6e+21, "900 K": 3.6e+21}, "fermi_level_below_the_valence_band_top_eV": {"300 K": [0.86, 0.86, 0.86, 0.92], "600 K": [0.86, 0.86, 0.86, 0.92], "900 K": [0.86, 0.86, 0.87, 0.92]}, "conductivity_mass_in_electron_masses": {"300 K": [0.39, 0.39, 0.4, 0.43], "600 K": [0.4, 0.4, 0.4, 0.44], "900 K": [0.41, 0.41, 0.41, 0.45]}, "seebeck_mass_in_electron_masses": {"300 K": [0.41, 0.41, 0.4, null], "600 K": [0.41, 0.41, 0.4, 0.36], "900 K": [0.43, 0.43, 0.43, 0.4]}, "overlap_of_these_bands_eV": 2.47}, "ground_state": {"method": "r²SCAN", "program": "our DFT code", "energy_above_hull_meV_per_atom": 0, "magnetic_order_without_4f_moments": "none"}, "notes_on_the_results": {"notes": ["The undoped crystal's own electrons and holes change the coefficient by 10 μV/K or more up to 10²¹ per cm³ at 300 K, up to 10²¹ at 600 K and up to 10²¹ at 900 K, and the second set's often at heavier doping and lower temperature too. Those values, of which some even have their sign reversed, hang on the overlap, and on giving electrons and holes the same relaxation time. r²SCAN can close a real gap. In our DFT code and without spin–orbit coupling, HSE06 gives these bands no gap.", "The bands have an overlap of 2.47 eV, against an overlap of 2.42 eV without spin–orbit coupling. A narrow gap or an overlap can change much with the method, and these results with it. The 4f electrons of Er are held in the core. That leaves out their moments, which would scatter the carriers, and their levels, which may lie in the gap and trap them.", "Within 0.3 eV of their top, the valence bands have maxima at a point near k = (0.5, 0.5, 0.24) (2 valleys) and at a point near k = (0.5, 0, 0.12) (4 valleys, 0.03 eV lower). Here k is in the reciprocal axes of the conventional cell. Valleys with a barrier of under 15 meV between them count as one.", "BoltzTraP2 interpolated the bands from 778 k-points that symmetry leaves distinct, and misses further points in and around the overlap by about 7 meV.", "If the real crystal has a gap, even HSE06 may leave it too narrow or closed, since the structure was relaxed without one, which can move the bonds that set it.", "The undoped values hang on the overlap, and the coefficient above all on the assumption that electrons and holes have the same relaxation time.", "No doping that was calculated gives the coefficient the carriers' own sign, so they have no power factor."]}, "run_times": {"this_property": ["VASP, r²SCAN single point, 2 runs (10 atoms): 22 s (48 k-points, light settings) and 85 s (448 k-points) on 4 vCPUs (AMD EPYC).", "VASP, r²SCAN single point with band energies (10 atoms, 432 k-points, bands at 127 k-points): 3.4 min on 4 vCPUs (AMD EPYC).", "VASP, r²SCAN+SOC single point with band energies, 4 runs (10 atoms, 504 k-points): from 9.4 min (bands at 48 k-points) to 21 min (bands at 256 k-points) on 16 vCPUs (AMD EPYC), summing to 64 min.", "BoltzTraP2, band interpolation and Boltzmann transport (10 atoms, 16 bands, 778 irreducible k-points): 39 s on 4 vCPUs (AMD EPYC).", "BoltzTraP2, band interpolation and search for valleys (10 atoms, 16 bands, 778 irreducible k-points): 28 s on 4 vCPUs (AMD EPYC).", "Together these used 17 vCPU-hours."]}}